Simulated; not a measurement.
{"formula": "SrSnV2O8", "space_group": "P-3m1", "property": "orbital make-up of the electronic states", "method": {"name": "r²SCAN, with Löwdin's projections of the states", "program": "our DFT code", "known_error": "In our tests on 61 crystals, our DFT code and VASP agreed within 0.05 eV on a centre and 1 point on a share nine times in ten, but another choice of orbitals often changes a share by 10 to 60% of itself, and typically moves a centre by 0.1 eV, or by 0.3 for an early metal's d and 0.7 for a metal's p."}, "notes": ["Our DFT code projects the states on free atoms' orbitals, made orthogonal by Löwdin's method, and our own script averages over energy, so counts and shares are approximate.", "A shell's centre is the mean energy of the middle 80% of its filled states, over all its element's atoms, and its marks are the means around their 10% and 90% points. Its count includes its share of the bonds, so a formally empty shell has one too.", "What a shell has below the lowest energy that is counted, as in the 2s bands of N, O and F, is left out, so its count can be short.", "Energies are from the valence-band top, and states are counted down to −12 eV, or −17 for Sn 5s. A shell may have gaps between its marks, so its centre is a mean and needn't be a level. Weight in a distant band can pull a mark far out, and the centre too.", "The shares of the highest filled and the lowest empty state are means over any states that are degenerate with them. Those within 0.3 eV can differ, since a flatter band nearby can outweigh that state.", "The rest of the states lies in shells that aren't named, such as most elements' outer s, or in no orbital, as between the atoms. Most metals' empty p shells aren't projected on, so their neighbours' counts and shares take in part of that weight.", "The empty d shell of Sr is projected on for the shares, and not for the counts.", "The d shell of Sr is wide enough to take in part of the neighbours' states, so its weight in the filled states can be too high.", "These states are calculated without spin–orbit coupling, which would split Sn 5p.", "The remaining notes are on the crystal's structure and ground state.", "In our tests on thirteen oxides of pentavalent V, the gap in r²SCAN was from 13% narrower than the measured one to 30% wider, and more often wider."], "caution": "The crystal's structure or ground state is in some doubt; see the notes after the results.", "structure": {"cell": {"a": 5.564, "c": 6.874}, "sites": [["Sr", "1a", 0, 0, 0], ["Sn", "1b", 0, 0, 0.5], ["V", "2d", "1/3", "2/3", 0.2363], ["O", "2d", "1/3", "2/3", 0.999], ["O", "6i", 0.1617, 0.8383, 0.3102]], "relaxed_in": "r²SCAN", "starting_structure": "a calculated one from the Alexandria database"}, "values": {"filled_shells": {"Sn 5s": {"electrons_per_atom": 0.5, "centre_eV": -6.65, "lower_mark_eV": -6.8, "upper_mark_eV": -5.9}, "Sn 5p": {"electrons_per_atom": 0.8, "centre_eV": -4.23, "lower_mark_eV": -4.8, "upper_mark_eV": -2.2}, "V 3d": {"electrons_per_atom": 2.9, "centre_eV": -2.94, "lower_mark_eV": -4.5, "upper_mark_eV": -1.8}, "O 2p": {"electrons_per_atom": 4.9, "centre_eV": -1.96, "lower_mark_eV": -4.2, "upper_mark_eV": -0.4}}, "shares_within_0.3_eV_of_the_valence_band_top_percent": {"O 2p": 98, "V 3d": 1, "the rest": 1}, "shares_within_0.3_eV_of_the_conduction_band_bottom_percent": {"V 3d": 62, "O 2p": 20, "Sn 5s": 9, "Sr 4d": 1, "the rest": 8}, "shares_of_the_highest_filled_state_percent": {"O 2p": 100}, "shares_of_the_lowest_empty_state_percent": {"V 3d": 63, "O 2p": 18, "Sn 5s": 10, "the rest": 8}}, "ground_state": {"method": "r²SCAN", "program": "our DFT code", "energy_above_hull_meV_per_atom": 33, "magnetic_order": "none"}, "notes_on_the_results": {"notes": ["The remaining notes are on the crystal's structure and ground state.", "The crystal lies 33 meV per atom above another structure of this formula, one built by analogy with a form of SrSnP₂O₈, in space group C2/c."]}, "run_times": {"this_property": ["Our DFT code, r²SCAN single point with density of states, 2 runs (12 atoms, 100 k-points, 1,152-point k-mesh for the density of states): 11 to 12 s each on 16 vCPUs (AMD EPYC).", "Of these, the runs added for the analysis of the shells (methods run: r²SCAN) used 3.2 vCPU-minutes.", "Of these, the runs added for the analysis of the band edges (methods run: r²SCAN) used 2.9 vCPU-minutes.", "A calculation may also rest on runs that weren't added for it."]}}